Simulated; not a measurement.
{"material": "amorphous SiO₂/largely crystalline HfO₂ with an oxide layer of 75% Zr and 25% Na", "family": "dipole layers between amorphous silica and largely crystalline hafnia", "design": {"dopant": "Zr", "codopant": "Na", "share": 25}, "added_cations_1e14_per_cm2": {"Na": 1.81, "Zr": 5.44}, "method": "Learned potentials made this structure. NEP89 quenched the two films, and PET-MAD relaxed them, and then, with every mass set to 25 u, melted the middle of the stack at 5000 K, held it at 3200 K for 4.5 ps, cooled it to 1400 K in 9 ps and then to 100 K, and relaxed it. r²SCAN at 500 eV (PAW, Γ point, dipole correction) then relaxed it for up to 12 steps, towards 0.12 eV/Å. Atoms tagged 0 stayed where the potentials put them, and those tagged 2 moved as one body. The undoped stacks' and crystalline oxides' values were calculated beforehand in the DFT code, with the same PAW files. A threshold shift is the vacuum step of a blank, which is the same stack with a layer of HfO₂, less this stack's.", "check_against_measurements": "This method missed its check: for six elements, differences between mean shifts were 0.32 V off, where 0.25 was allowed and predicting no change gives 0.44. That supports a large change's direction, and not its size. The other quantities are unchecked. No measured shift was compared for Na. No measured shift was compared for Zr.", "limits": "There is no silicon channel, gate metal or fixed charge, and the layer was put at the interface by hand. The potentials have no explicit long-range electrostatics. PET-MAD's energies favour large dipoles more than r²SCAN's do, so it probably exaggerates differences between layers. The slab's free faces can set its gap. The melt's height is fixed by an assumed volume for each oxide, which the added thickness mostly repeats.", "note": "This is one small glass. Its step scatters from glass to glass by 0.6 to 1.2 V, depending on the layer, so only the mean of many is a prediction. A state's shares are as the DFT code divides it among the atoms, and another division would give other shares.", "zero_of_the_shifts": "The blank only adds HfO₂ to HfO₂, which should shift nothing, yet its vacuum step lies 0.26 ± 0.05 V from that of the stack with no layer, for an unknown cause. So the zero of these shifts is unsure by about that much, and those from the blank were mostly more negative than the measured ones.", "threshold_shift_of_all_cells_V": {"mean": -0.462, "standard_error": 0.076, "cells": 128, "mean_from_the_stack_with_no_layer": -0.198}, "r2SCAN": {"vacuum_step_hafnia_less_silica_eV": -0.965, "slab_gap_eV": 3.511, "highest_filled_state_shares": {"O": 0.94, "Si": 0.05, "Hf": 0.0, "Na": 0.01, "Zr": 0.0}, "lowest_empty_state_shares": {"O": 0.47, "Si": 0.01, "Hf": 0.5, "Na": 0.0, "Zr": 0.03}, "threshold_shift_V": -0.206, "largest_force_left_eV_per_angstrom": 0.088, "dopants": {"Na": {"effective_coordination_number": 4.59, "oxygen_bond_angstrom": 2.468, "share_of_its_oxygens_on_Si": 1.0, "share_of_its_oxygens_on_Hf": 0.0}, "Zr": {"effective_coordination_number": 4.76, "oxygen_bond_angstrom": 2.04, "share_of_its_oxygens_on_Si": 0.22, "share_of_its_oxygens_on_Hf": 0.78}}, "Si_O_Si_bridges": 44, "oxygens_on_one_Si": 8, "O_O_bonds": 0}, "structure_from_the_learned_potentials": {"cell_angstrom": [10.5, 10.5, 29.0], "elements": "O O O O O Si Si O O O O O O O Si O O Si O O O Si Si Si Si O O Si O O O Si O Si O O O O O O O Si O O O Si O Si O O Si Si O O Si O Si O O Si Si O O O Si O Si O O Si O Si Hf Hf Hf Hf Hf O O O O Hf O O Hf O Hf Hf Hf O O O O Hf O Hf O O O O O O O O O O O O O O O Hf Hf O Hf O Hf O O O Hf O Hf O O O O Hf O Hf O Hf Hf Hf O O O O O O O O O Hf O Na O O Zr O O Zr O O O O Zr Zr O O Zr O O Zr Na", "tags": "111011110011111000011110100010110000011011011000010000010010110001100001212121212122212122111222111222212211211212212212111122111111212212212211111111111111111111111", "positions_angstrom": [[1.958, 1.553, 11.234], [2.63, 9.24, 10.686], [2.106, 4.603, 10.097], [6.349, 4.383, 5.817], [6.953, 8.936, 9.283], [3.355, 8.104, 11.64], [3.136, 5.099, 11.25], [4.869, 7.834, 11.087], [3.03, 7.819, 6.169], [0.044, 4.913, 8.547], [7.484, 2.304, 12.109], [8.695, 4.56, 12.136], [8.389, 9.198, 12.399], [6.736, 6.228, 11.955], [0.467, 0.956, 11.27], [4.617, 9.996, 6.338], [5.6, 1.878, 5.823], [1.66, 4.864, 8.604], [2.139, 3.711, 7.571], [4.635, 5.25, 10.687], [10.353, 7.399, 12.492], [9.95, 6.897, 14.022], [2.593, 9.717, 9.11], [7.954, 4.515, 6.081], [5.688, 6.469, 10.747], [3.749, 8.804, 8.518], [10.024, 2.492, 7.503], [2.183, 3.877, 5.95], [4.372, 2.261, 10.406], [4.959, 3.397, 7.896], [10.477, 0.468, 9.794], [7.556, 5.363, 13.038], [3.728, 3.622, 5.521], [8.817, 10.15, 6.217], [9.662, 0.844, 5.486], [1.021, 2.878, 5.355], [1.15, 9.013, 8.516], [3.832, 1.348, 12.991], [6.515, 6.373, 9.358], [2.187, 6.271, 8.008], [2.67, 6.593, 11.721], [3.352, 2.231, 11.739], [5.723, 0.973, 8.296], [9.729, 8.504, 10.195], [3.364, 8.751, 13.107], [6.803, 7.678, 8.368], [1.872, 5.429, 5.542], [10.202, 9.527, 9.0], [5.679, 7.827, 7.199], [10.069, 2.151, 11.877], [5.149, 3.364, 6.269], [10.038, 2.383, 5.875], [9.385, 9.998, 7.718], [8.171, 4.303, 7.697], [5.798, 0.552, 6.714], [3.106, 0.791, 8.731], [9.48, 3.697, 8.445], [8.848, 3.365, 5.335], [0.336, 10.071, 12.141], [4.233, 8.568, 7.004], [9.838, 8.807, 11.829], [8.937, 3.286, 9.894], [7.244, 10.468, 6.334], [8.555, 5.945, 5.565], [9.135, 7.288, 6.284], [3.146, 3.796, 12.225], [4.453, 1.9, 8.815], [8.223, 7.359, 7.643], [0.26, 7.228, 6.462], [1.817, 6.752, 6.497], [8.934, 8.699, 5.482], [8.754, 3.035, 11.499], [0.999, 1.324, 23.229], [4.961, 1.518, 19.57], [3.593, 3.074, 22.144], [2.598, 9.988, 18.42], [8.842, 6.574, 22.121], [1.218, 5.071, 17.59], [2.477, 4.822, 21.848], [9.228, 6.513, 19.943], [7.722, 4.824, 21.836], [2.6, 3.19, 17.6], [4.964, 3.078, 23.617], [7.406, 10.068, 23.654], [6.258, 1.322, 23.24], [3.869, 8.228, 18.108], [3.594, 6.575, 22.141], [10.434, 4.179, 15.949], [8.84, 10.073, 22.12], [2.15, 3.071, 23.665], [9.244, 4.295, 17.633], [1.256, 9.983, 19.894], [6.403, 4.706, 17.814], [6.259, 4.823, 23.237], [10.208, 3.073, 23.596], [1.003, 4.821, 23.231], [3.444, 1.342, 18.143], [4.031, 9.798, 15.879], [8.401, 6.377, 13.957], [5.003, 1.33, 21.658], [5.004, 8.324, 21.657], [7.407, 6.574, 23.652], [2.149, 6.574, 23.658], [9.11, 3.149, 19.98], [7.723, 8.323, 21.833], [10.251, 1.327, 21.639], [4.136, 10.076, 19.955], [6.515, 1.034, 18.365], [10.251, 8.328, 21.641], [6.891, 2.853, 16.203], [6.936, 0.587, 14.166], [6.26, 8.321, 23.236], [0.163, 9.51, 16.36], [7.407, 3.075, 23.654], [1.002, 8.325, 23.228], [3.816, 6.59, 20.004], [3.592, 10.077, 22.14], [4.963, 10.077, 23.612], [9.279, 3.072, 14.756], [2.148, 10.074, 23.661], [5.274, 8.079, 19.637], [1.188, 6.523, 19.69], [8.018, 10.148, 18.074], [8.995, 10.044, 19.931], [10.21, 6.575, 23.595], [4.963, 6.575, 23.617], [4.024, 3.292, 16.098], [10.334, 4.776, 19.378], [9.381, 8.59, 17.849], [7.641, 2.984, 18.179], [9.042, 1.45, 18.087], [5.259, 4.842, 19.559], [8.84, 3.074, 22.121], [0.004, 1.309, 19.457], [2.475, 1.326, 21.846], [10.251, 4.822, 21.643], [3.844, 3.148, 20.022], [2.478, 8.327, 21.847], [5.001, 4.828, 21.658], [0.902, 0.429, 17.646], [10.207, 10.079, 23.594], [7.722, 1.323, 21.842], [3.774, 4.883, 18.092], [5.206, 8.284, 16.382], [6.603, 4.452, 14.016], [8.888, 6.27, 10.031], [1.101, 2.967, 19.18], [8.749, 10.292, 16.111], [2.546, 6.524, 18.272], [1.42, 8.321, 17.63], [1.34, 2.887, 16.135], [3.139, 10.36, 14.222], [6.358, 3.108, 19.759], [6.352, 6.515, 19.791], [6.546, 8.302, 14.979], [0.321, 5.775, 14.747], [10.398, 8.181, 19.527], [5.451, 4.537, 16.061], [4.677, 6.439, 16.027], [6.405, 8.8, 18.014], [7.942, 9.45, 14.39], [1.36, 10.238, 14.933], [9.828, 8.287, 14.857], [7.487, 2.471, 14.312], [6.802, 10.342, 10.906]]}, "structure_after_r2SCAN": {"cell_angstrom": [10.5, 10.5, 29.0], "elements": "O O O O O Si Si O O O O O O O Si O O Si O O O Si Si Si Si O O Si O O O Si O Si O O O O O O O Si O O O Si O Si O O Si Si O O Si O Si O O Si Si O O O Si O Si O O Si O Si Hf Hf Hf Hf Hf O O O O Hf O O Hf O Hf Hf Hf O O O O Hf O Hf O O O O O O O O O O O O O O O Hf Hf O Hf O Hf O O O Hf O Hf O O O O Hf O Hf O Hf Hf Hf O O O O O O O O O Hf O Na O O Zr O O Zr O O O O Zr Zr O O Zr O O Zr Na", "tags": "111011110011111000011110100010110000011011011000010000010010110001100001212121212122212122111222111222212211211212212212111122111111212212212211111111111111111111111", "positions_angstrom": [[1.972, 1.51, 11.278], [2.637, 9.229, 10.68], [2.121, 4.616, 10.092], [6.349, 4.383, 5.817], [6.954, 8.923, 9.297], [3.383, 8.104, 11.628], [3.14, 5.102, 11.256], [4.882, 7.821, 11.052], [3.03, 7.819, 6.169], [0.044, 4.913, 8.547], [7.476, 2.245, 12.025], [8.688, 4.512, 12.099], [8.382, 9.127, 12.302], [6.78, 6.231, 11.906], [0.477, 0.917, 11.281], [4.617, 9.996, 6.338], [5.6, 1.878, 5.823], [1.66, 4.864, 8.604], [2.139, 3.711, 7.571], [4.646, 5.232, 10.705], [10.337, 7.307, 12.365], [9.98, 6.819, 13.908], [2.591, 9.716, 9.107], [7.954, 4.515, 6.081], [5.697, 6.456, 10.726], [3.749, 8.804, 8.518], [10.024, 2.492, 7.503], [2.183, 3.877, 5.95], [4.351, 2.292, 10.376], [4.959, 3.397, 7.896], [10.489, 0.459, 9.795], [7.556, 5.326, 12.991], [3.728, 3.622, 5.521], [8.817, 10.15, 6.217], [9.662, 0.844, 5.486], [1.021, 2.878, 5.355], [1.15, 9.013, 8.516], [3.942, 1.374, 12.931], [6.498, 6.358, 9.323], [2.187, 6.271, 8.008], [2.691, 6.598, 11.734], [3.362, 2.244, 11.719], [5.723, 0.973, 8.296], [9.729, 8.467, 10.14], [3.447, 8.766, 13.087], [6.803, 7.678, 8.368], [1.872, 5.429, 5.542], [10.202, 9.527, 9.0], [5.679, 7.827, 7.199], [10.077, 2.113, 11.877], [5.149, 3.364, 6.269], [10.038, 2.383, 5.875], [9.385, 9.998, 7.718], [8.171, 4.303, 7.697], [5.798, 0.552, 6.714], [3.102, 0.793, 8.721], [9.48, 3.697, 8.445], [8.848, 3.365, 5.335], [0.324, 10.01, 12.11], [4.233, 8.568, 7.004], [9.841, 8.748, 11.764], [8.957, 3.241, 9.878], [7.244, 10.468, 6.334], [8.555, 5.945, 5.565], [9.135, 7.288, 6.284], [3.12, 3.795, 12.222], [4.447, 1.904, 8.8], [8.223, 7.359, 7.643], [0.26, 7.228, 6.462], [1.817, 6.752, 6.497], [8.934, 8.699, 5.482], [8.766, 2.988, 11.476], [1.059, 1.264, 23.029], [4.994, 1.467, 19.382], [3.653, 3.015, 21.944], [2.659, 9.927, 18.22], [8.902, 6.514, 21.921], [1.27, 4.987, 17.375], [2.537, 4.763, 21.649], [9.289, 6.454, 19.747], [7.782, 4.765, 21.637], [2.625, 3.113, 17.401], [5.024, 3.019, 23.418], [7.466, 10.009, 23.454], [6.318, 1.263, 23.041], [3.902, 8.162, 17.936], [3.654, 6.516, 21.942], [10.464, 4.097, 15.772], [8.9, 10.014, 21.92], [2.21, 3.012, 23.466], [9.284, 4.235, 17.45], [1.311, 9.905, 19.688], [6.461, 4.678, 17.652], [6.319, 4.764, 23.038], [10.268, 3.014, 23.396], [1.063, 4.762, 23.031], [3.476, 1.286, 17.969], [4.027, 9.796, 15.828], [8.424, 6.31, 13.924], [5.063, 1.271, 21.459], [5.064, 8.265, 21.458], [7.467, 6.515, 23.452], [2.209, 6.515, 23.458], [9.146, 3.102, 19.784], [7.783, 8.264, 21.634], [10.31, 1.268, 21.44], [4.18, 10.016, 19.758], [6.566, 0.964, 18.228], [10.311, 8.268, 21.441], [6.843, 2.78, 16.09], [6.921, 0.497, 14.055], [6.32, 8.262, 23.036], [0.22, 9.484, 16.179], [7.467, 3.016, 23.454], [1.062, 8.266, 23.029], [3.862, 6.512, 19.788], [3.652, 10.018, 21.941], [5.023, 10.018, 23.413], [9.233, 3.017, 14.626], [2.208, 10.015, 23.462], [5.318, 8.02, 19.448], [1.249, 6.469, 19.441], [8.06, 10.089, 17.9], [9.04, 9.99, 19.739], [10.269, 6.516, 23.396], [5.023, 6.516, 23.418], [4.035, 3.165, 15.902], [10.382, 4.717, 19.176], [9.44, 8.546, 17.666], [7.679, 2.931, 18.025], [9.078, 1.392, 17.899], [5.302, 4.796, 19.371], [8.9, 3.015, 21.921], [0.047, 1.24, 19.254], [2.535, 1.267, 21.646], [10.311, 4.763, 21.443], [3.88, 3.104, 19.819], [2.538, 8.268, 21.648], [5.061, 4.769, 21.458], [0.95, 0.392, 17.465], [10.267, 10.02, 23.395], [7.782, 1.264, 21.643], [3.851, 4.8, 17.845], [5.199, 8.241, 16.212], [6.578, 4.416, 13.929], [8.859, 6.267, 10.059], [1.132, 2.909, 18.994], [8.791, 10.245, 15.944], [2.609, 6.455, 18.025], [1.48, 8.274, 17.383], [1.348, 2.789, 15.947], [3.195, 10.407, 14.155], [6.389, 3.058, 19.585], [6.397, 6.469, 19.613], [6.526, 8.226, 14.804], [0.385, 5.689, 14.569], [10.456, 8.116, 19.331], [5.397, 4.493, 15.962], [4.614, 6.406, 15.88], [6.433, 8.749, 17.808], [7.945, 9.371, 14.278], [1.385, 10.258, 14.748], [9.888, 8.223, 14.717], [7.437, 2.398, 14.224], [6.82, 10.386, 10.904]]}, "run_times": ["melt and quench of 2 cells with the learned potential PET-MAD, 64 runs (165 atoms): 2,110 to 6,546 s each on 4 vCPUs (AMD EPYC, Intel Xeon).", "r²SCAN relaxation, 128 runs (165 atoms): 109 to 1,124 s each on 16 vCPUs (AMD EPYC, Intel Xeon).", "HSE06 single point, 4 runs (165 atoms): 453 to 757 s each on 16 vCPUs (AMD EPYC)."]}